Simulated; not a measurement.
{"formula": "Ag2MgSiTe4", "space_group": "I-42m", "property": "surface energy and band edges", "of": {"face": "(1 0 1)", "termination": "half a plane of Mg, with Te at 0.84 Å beneath it as cut"}, "method": {"name": "r²SCAN+rVV10 on a slab, with HSE06 for the band edges that are marked so", "program": "dft", "known_error": "In our tests on ten faces, ionisation energies were on average 0.4 eV off in HSE06 and 0.8 in r²SCAN, and up to 1.1 and 1.7 too low (MgO), and seven faces' affinities 0.3 and 0.4 eV off on average, and up to 0.9 and 1.2; the surface energy is untested."}, "notes": ["The band edges are the crystal's own, and leave out the face's states in the gap.", "The cut leaves half of one plane on each side, and a face that ends in a whole plane can have very different values.", "The cut breaks 4.6 Ag–Te (2.76 Å) and 4.6 Mg–Te (2.83 Å) bonds per nm², for the two new faces together.", "The slab is bare and stoichiometric. A learned potential (PET-OMat) chose its cut and starting positions, from which r²SCAN+rVV10 relaxed it, with its middle held. A reconstruction may have been missed.", "The remaining notes are on the crystal's structure and ground state.", "r²SCAN+rVV10 puts Cu's and Ag's filled d levels too high, so such a compound's gap is typically 0.6 to 1.1 eV too narrow, and can close.", "With spin–orbit coupling a gap in r²SCAN+rVV10 is usually too narrow, so it needn't be nearer the real one than the gap without."], "caution": "Some of these results are doubtful; see the notes after them.", "structure": {"cell": {"a": 6.27, "c": 12.535}, "sites": [["Ag", "4d", 0, 0.5, 0.25], ["Mg", "2a", 0, 0, 0], ["Si", "2b", 0, 0, 0.5], ["Te", "8i", 0.2297, 0.2297, 0.3799]], "relaxed_in": "r²SCAN+rVV10", "starting_structure": "a calculated one, made by putting other elements into a structure from the Materials Project or the Crystallography Open Database and relaxing it with the learned potential PET-OMat", "slab": {"atoms": 64, "thickness_A": 22.4, "surface_cell": {"a": 6.27, "b": 14.02, "gamma": 90.0}}}, "values": {"surface_energy_J_per_m2": 0.41, "ionisation_energy_eV": 5.47, "electron_affinity_eV": 4.49, "ionisation_energy_hse06_eV": 5.79, "electron_affinity_hse06_eV": 4.36, "gap_at_face_eV": 0.77, "filled_surface_states_above_valence_top_eV": 0.22, "tensile_surface_stress_averaged_over_directions_N_per_m": 0.0, "outer_atoms_move_out_from_slab_middle_A": {"Mg": -2.44}}, "ground_state": {"method": "r²SCAN+rVV10", "program": "dft", "energy_above_hull_meV_per_atom": 30, "magnetic_order": "none"}, "notes_on_the_results": {"notes": ["Relaxing forms new Ag–Mg bonds of 3.03 Å.", "It moves Mg atoms by up to 2.7 Å, so the values are of a face that has rearranged, and may no longer end as it was cut.", "The values leave out spin–orbit coupling, which takes the crystal's gap from 0.99 to 0.81 eV, and can move both band edges."]}, "run_times": {"this_property": ["The learned potential PET-OMat, first guess at the structure, which DFT may not use (8 atoms): 8 s on 4 vCPUs (AMD EPYC).", "The learned potential PET-OMat, screening and relaxations of candidate slabs, 3 runs (at most 128 atoms): from 61 s (1 face) to 5.4 min (13 faces) on 16 vCPUs, summing to 7.5 min.", "r²SCAN+rVV10 relaxation in a fixed cell (16 atoms, 16 k-points, cell with vacuum, 4 steps): 71 s on 4 vCPUs (Intel Xeon Platinum 8488C).", "r²SCAN+rVV10 relaxation in a fixed cell, 4 runs (cell with vacuum): from 38 s (24 atoms, 16 k-points, 6 steps) to 2.4 min (64 atoms, 8 k-points, 7 steps) on 16 vCPUs (AMD EPYC), summing to 6.1 min.", "r²SCAN+rVV10 single point, 5 runs: from 15 s (8 atoms, 150 k-points) to 56 s (16 atoms, 60 k-points) on 4 vCPUs, summing to 2.5 min.", "r²SCAN+rVV10 single point, 8 runs: from 21 s (24 atoms, 25 k-points, cell with vacuum) to 2.2 min (40 atoms, 64 k-points, cell with vacuum) on 16 vCPUs (AMD EPYC), summing to 8.0 min.", "r²SCAN+rVV10 single point with band energies, 2 runs (cell with vacuum): 30 s (24 atoms, 25 k-points, bands at 16 k-points) and 2.7 min (64 atoms, 10 k-points, bands at 14 k-points) on 16 vCPUs (AMD EPYC).", "r²SCAN+rVV10 single point with band energies (8 atoms, 75 k-points, bands at 1 k-point): 11 s on 4 vCPUs (AMD EPYC).", "HSE06 single point with band energies (8 atoms, 75 k-points, bands at 2 k-points): 38 s on 16 vCPUs (AMD EPYC).", "HSE06 single point, 2 runs: 37 s (8 atoms, 75 k-points) and 2.9 min (16 atoms, 9 k-points, cell with vacuum) on 16 vCPUs.", "HSE06 single point (48 atoms, 6 k-points, cell with vacuum): 2.9 h on 32 vCPUs (AMD EPYC).", "Together these used 100 vCPU-hours.", "These runs were for 4 cuts of its faces together."]}}